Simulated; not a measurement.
{"formula": "ZnBeTe2", "space_group": "I-42d", "property": "relaxed structure and formation energy", "method": {"name": "r²SCAN+rVV10", "program": "our DFT code", "known_error": "On compounds with a large volume per atom in our tests, it missed measured formation enthalpies by 0.06 eV per atom and volumes by 1.7% on average. Its competing phases and elements may have used any of our builds. Put on one zero, their energies agreed within 0.13 meV per atom in nine of ten, but about one magnetic run in fifty ended in another state."}, "notes": ["A learned potential took the relaxation's first steps, and DFT finished it. No distortion of lower symmetry was looked for, except any that an order of spins or orbitals brings, so the crystal may be unstable against one.", "The values with spin–orbit coupling rest on a further run, with no atom moved. All the others leave it out. In our tests on six compounds, our DFT code and VASP differed by 0.01 eV per atom on average in the coupling's effect on the formation energy.", "The hull is built from a list of measured and predicted phases of these elements, in the same method. Most of those were relaxed by a learned potential and then loosely by DFT, which in a few left the potential's cell as it was.", "The formation energy is relative to hcp Zn, hcp Be and trigonal Te.", "Our list of phases has no other structure of this formula, so none was compared.", "The gap in r²SCAN+rVV10 is typically 20 to 30% too narrow, by our tests.", "With spin–orbit coupling a gap in r²SCAN+rVV10 is usually too narrow, so it needn't be nearer the real one than the gap without."], "values": {"formation_energy_eV_per_atom": -0.492, "energy_above_hull_meV_per_atom": 6, "cohesive_energy_eV_per_atom": 3.14, "band_gap_eV": 2.32, "gap_is_direct": false, "least_direct_gap_eV": 2.41, "density_g_per_cm3": 5.46, "volume_Å3_per_atom": 25.07, "magnetic_order": "none", "formation_energy_with_spin_orbit_eV_per_atom": -0.481, "band_gap_with_spin_orbit_eV": 2.03, "least_direct_gap_with_spin_orbit_eV": 2.13, "dimensions_of_bonding": 3, "is_polar": false, "nearest_neighbours_Å": {"Be–Te": 2.45, "Zn–Te": 2.63}, "neighbours": {"Zn": "4 Te at 2.63 Å [ZnTe₄ tetrahedron]", "Be": "4 Te at 2.45 Å [BeTe₄ tetrahedron]", "Te": "2 Be at 2.45 Å and 2 Zn at 2.63 Å"}, "lowest_mixture_of_other_formulas": [{"formula": "BeTe", "space_group": "F-43m", "share_of_atoms": 0.5, "formation_energy_eV_per_atom": -0.461, "structure_is_from": "the Materials Project"}, {"formula": "ZnTe", "space_group": "F-43m", "share_of_atoms": 0.5, "formation_energy_eV_per_atom": -0.534, "structure_is_from": "the Materials Project"}], "energy_above_that_mixture_meV_per_atom": 6}, "structure": {"cell": {"a": 5.872, "c": 11.636}, "sites": [["Zn", "4a", 0, 0, 0], ["Be", "4b", 0, 0, 0.5], ["Te", "8d", 0.276, 0.25, 0.125]], "relaxed_in": "r²SCAN+rVV10", "before_relaxation": {"source": "a calculated one from the Alexandria database", "space_group": "I-42d", "cell": {"a": 5.937, "c": 11.748}, "sites": [["Zn", "4a", 0, 0, 0], ["Be", "4b", 0, 0, 0.5], ["Te", "8d", 0.2791, 0.25, 0.125]]}}, "notes_on_the_results": {"notes": ["Through its 4 Te, Zn shares corners with 4 Zn (Zn–Te–Zn 104°) and 8 Be. Through its 4 Te, Be shares corners with 8 Zn and 4 Be (Be–Te–Be 115°).", "No moments survive from a start with parallel spins.", "The band gap is indirect, from Γ to a point near k = (0, 0, 0.4). At their nearest, the two edges' k-points lie 0.22 Å⁻¹ apart. The least direct gap lies at Γ. Here k is in the reciprocal axes of the conventional cell."]}, "run_times": {"relaxation_and_ground_state": ["The learned potential PET-MAD, first guess at the structure, which DFT may not use (8 atoms): 10 s on 4 vCPUs (Intel Xeon).", "Our DFT code, r²SCAN+rVV10 single point, 3 runs (8 atoms): from 5 s (32 k-points) to 8 s (200 k-points) on 4 vCPUs (AMD EPYC), summing to 21 s.", "Our DFT code, r²SCAN+rVV10 relaxation (8 atoms, 75 k-points, 5 steps): 12 s on 4 vCPUs (AMD EPYC).", "Our DFT code, r²SCAN+rVV10 single point with band energies, 2 runs (8 atoms, 75 k-points): 7 s (bands at 19 k-points) and 11 s (bands at 50 k-points) on 4 vCPUs (AMD EPYC).", "Our DFT code, r²SCAN+rVV10+SOC single point with band energies (8 atoms, 32 k-points, bands at 9 k-points): 14 s on 4 vCPUs (AMD EPYC).", "Our DFT code, r²SCAN+rVV10+SOC single point with band energies (8 atoms, 32 k-points, with a search for the band edges over many further k-points): 15 s on 16 vCPUs (AMD EPYC).", "Together these used 9.0 vCPU-minutes."]}}